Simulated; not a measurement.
{"formula": "InN", "space_group": "P6_3mc", "property": "sound speeds, the Debye temperature, and rough estimates of the thermal conductivity", "method": {"name": "Christoffel's equation for sound, starting from the crystal as relaxed in optB86b-vdW", "program": "VASP 6.6.1", "run_in": "optB86b-vdW", "by_quantity": ["Debye temperature, longitudinal speed of sound, transverse speed of sound: optB86b-vdW, from the elastic constants"], "in_general": "The elastic constants, from strained cells in the ground state's own method, give the speeds and the Debye temperature. Cahill's model gives the conductivity of a glass, and Slack's formula a rough one for the crystal, with no scattering calculated and the anharmonicity guessed from Poisson's ratio. In our test on 51 measured crystals, with r²SCAN's elastic constants, Slack's was typically off by a factor of 2.6, either way. The ground state's own program gives the stresses. Our own scripts fit the elastic constants to them, and apply the published formulas."}, "values": {"longitudinal_sound_speed_of_a_polycrystal_in_km/s": 5.4, "shear_sound_speed_of_a_polycrystal_in_km/s": 2.77, "Debye_mean_of_the_sound_speeds_in_km/s": 3.1, "highest_sound_speed_in_any_direction_in_km/s": 5.6, "lowest_sound_speed_in_any_direction_in_km/s": 2.6, "acoustic_impedance_of_a_polycrystal_in_MRayl": 36.7, "Debye_temperature_from_the_elastic_constants_in_K": 368, "least_lattice_thermal_conductivity_at_300_K_by_Cahill's_model_in_W/(m_K)": 0.87, "lattice_thermal_conductivity_at_300_K_by_Slack's_formula_in_W/(m_K)": null}, "structure": {"cell": {"a": 3.556, "c": 5.753}, "sites": [["In", "2b", "1/3", "2/3", 0], ["N", "2b", "1/3", "2/3", 0.3785]], "relaxed_in": "optB86b-vdW", "starting_structure": "a measured one from the Crystallography Open Database"}, "notes_on_the_results": {"notes": ["Sound, from the elastic constants by VASP's optB86b-vdW: in a polycrystal 5.40 km/s lengthwise and 2.77 in shear, from a bulk modulus of 129 GPa, a shear modulus of 52.1 GPa and a density of 6.79 g/cm³. Its acoustic impedance is 36.7 MRayl.", "The three waves' speeds in km/s are 5.50, 2.77 and 2.60 along a; 5.60, 2.60 and 2.60 along c. Over all directions they range from 2.60 to 5.60.", "Debye temperature: 368 K, from a mean speed of 3.10 km/s, which is over the single crystal's directions and weights the slowest waves most.", "Cahill's model gives 0.87 W/(m K) at 300 K for the conductivity that its lattice would have as a glass, which is roughly the least that it could have.", "In optB86b-vdW it is a metal, whose electrons carry and scatter heat, so Slack's estimate is left out."]}, "run_times": {"this_calculation": ["The learned potential PET-OMat, finite-difference Hessian to precondition DFT's relaxation, 4 runs (4 atoms): 8 to 10 s each on 4 vCPUs (Intel Xeon), summing to 35 s.", "VASP, optB86b-vdW relaxation in a fixed cell for the elastic constants, 4 runs (4 atoms, 5,733 k-points, 3 steps): 3.0 to 13 min each on 16 vCPUs, summing to 27 min.", "Together these used 7.3 vCPU-hours."]}}